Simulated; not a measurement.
{"formula": "Sc3MgN", "space_group": "Cm", "property": "orbital make-up of the electronic states", "method": {"name": "r²SCAN, with Löwdin's projections of the states", "program": "our DFT code", "known_error": "In our tests on 61 crystals, our DFT code and VASP agreed within 0.05 eV on a centre and 1 point on a share nine times in ten, but another choice of orbitals often changes a share by 10 to 60% of itself, and typically moves a centre by 0.1 eV, or by 0.3 for an early metal's d and 0.7 for a metal's p."}, "notes": ["Our DFT code projects the states on free atoms' orbitals, made orthogonal by Löwdin's method, and our own script averages over energy, so counts and shares are approximate.", "A shell's centre is the mean energy of the middle 80% of its filled states, over all its element's atoms, and its marks are the means around their 10% and 90% points. Its count includes its share of the bonds, so a formally empty shell has one too.", "What a shell has below the lowest energy that is counted, as in the 2s bands of N, O and F, is left out, so its count can be short.", "Energies are from the Fermi level, and states are counted down to −12 eV. A shell may have gaps between its marks, so its centre is a mean and needn't be a level. Weight in a distant band can pull a mark far out, and the centre too.", "Densities of states are of both spins, and are converged to about 5%, except beside narrow peaks and in dips. Those at the Fermi level are averaged over about 0.1 eV, so beside a steep edge they take in its tail.", "The rest of the states lies in shells that aren't named, such as most elements' outer s, or in no orbital, as between the atoms. Most metals' empty p shells aren't projected on, so their neighbours' counts and shares take in part of that weight.", "The d shell of Sc is wide enough to take in part of the neighbours' states, so its weight in the filled states and at the Fermi level can be too high."], "caution": "The crystal's structure or ground state is in some doubt; see the notes after the results.", "values": {"filled_shells": {"Sc 3d": {"electrons_per_atom": 1.8, "centre_eV": -1.57, "lower_mark_eV": -4.6, "upper_mark_eV": -0.2}, "N 2p": {"electrons_per_atom": 4.2, "centre_eV": -4.29, "lower_mark_eV": -5.3, "upper_mark_eV": -3.5}}, "states_at_the_fermi_level_per_eV_per_atom": 0.67, "mean_states_per_eV_per_atom_in_ranges_from_the_fermi_level": {"−1.5 to 0 eV": 0.66, "−0.3 to 0 eV": 0.81, "0 to 0.3 eV": 0.78, "0 to 1.5 eV": 0.81}, "shares_at_the_fermi_level_percent": {"Sc 3d": 82, "N 2p": 1, "the rest": 17}, "states_at_the_fermi_level_per_eV_per_atom_of_its_element": {"Sc 3d": 0.91, "N 2p": 0.048}}, "structure": {"cell": {"a": 21.278, "b": 3.22, "c": 5.574, "beta": 94.37}, "sites": [["Sc", "2a", 0, 0, 0], ["Sc", "2a", 0.1145, 0, 0.6966], ["Sc", "2a", 0.2475, 0, 0.403], ["Sc", "2a", 0.3687, 0, 0.0987], ["Sc", "2a", 0.4984, 0, 0.4958], ["Sc", "2a", 0.6146, 0, 0.2009], ["Mg", "2a", 0.7428, 0, 0.9084], ["Mg", "2a", 0.8722, 0, 0.6037], ["N", "2a", 0.0579, 0, 0.3502], ["N", "2a", 0.5595, 0, 0.8482]], "relaxed_in": "r²SCAN", "starting_structure": "a calculated one from the Alexandria database"}, "ground_state": {"method": "r²SCAN", "program": "our DFT code", "energy_above_hull_meV_per_atom": 62, "magnetic_order": "ferrimagnetic", "kind_of_order_is_decided_in_this_method": false}, "notes_on_the_results": {"notes": ["Within 1.5 eV of the Fermi level the density of states, per eV and atom and averaged over about 0.1 eV, is highest (0.92) at +1.40 eV. Within 1.5 eV of the Fermi level it is lowest (0.32) at the lower end of that range.", "The remaining notes are on the crystal's structure and ground state.", "The crystal lies 62 meV per atom above another structure of this formula, one from Alexandria in space group Pm-3m.", "The magnetic order is undecided, since the lowest states are too close to rank with confidence. DFT often gives a metal weak moments that the real one lacks, so this one's may not be real."]}, "run_times": {"this_property": ["Our DFT code, r²SCAN single point with density of states, with its SCF unconverged (20 atoms, 196 k-points, 1,008-point k-mesh for the density of states, spin-polarised): 15 min on 16 vCPUs (AMD EPYC).", "Our DFT code, r²SCAN single point with density of states (20 atoms, 196 k-points, 1,008-point k-mesh for the density of states, spin-polarised): 14 min on 32 vCPUs (AMD EPYC).", "Together these used 11 vCPU-hours."]}}